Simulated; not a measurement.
{"formula": "C7H17Br2MnNO4", "space_group": "P2_1", "property": "orbital make-up of the electronic states", "method": {"name": "r²SCAN+rVV10, with Löwdin's projections of the states", "program": "our DFT code", "known_error": "In our tests on 61 crystals, our DFT code and VASP agreed within 0.05 eV on a centre and 1 point on a share nine times in ten, but another choice of orbitals often changes a share by 10 to 60% of itself, and typically moves a centre by 0.1 eV, or by 0.3 for an early metal's d and 0.7 for a metal's p."}, "notes": ["Our DFT code projects the states on free atoms' orbitals, made orthogonal by Löwdin's method, and our own script averages over energy, so counts and shares are approximate.", "A shell's centre is the mean energy of the middle 80% of its filled states, over all its element's atoms, and its marks are the means around their 10% and 90% points. Its count includes its share of the bonds, so a formally empty shell has one too.", "Energies are from the valence-band top, and states are counted down to −12 eV. A shell may have gaps between its marks, so its centre is a mean and needn't be a level. Weight in a distant band can pull a mark far out, and the centre too.", "The shares of the highest filled and the lowest empty state are means over any states that are degenerate with them. Those within 0.3 eV can differ, since a flatter band nearby can outweigh that state.", "The rest of the states lies in shells that aren't named, such as most elements' outer s, or in no orbital, as between the atoms. Most metals' empty p shells aren't projected on, so their neighbours' counts and shares take in part of that weight.", "These states are calculated without spin–orbit coupling, which would split Br 4p.", "The remaining notes are on the crystal's structure and ground state.", "Without a U, the gap in r²SCAN+rVV10 of a compound with moments on an open d shell can be several times too narrow.", "r²SCAN+rVV10 can choose the wrong magnetic order, or give one to a crystal that really has none."], "caution": "Some of these results are doubtful; see the notes after them.", "values": {"filled_shells": {"N 2p": {"electrons_per_atom": 3.4, "centre_eV": -8.35, "lower_mark_eV": -10.6, "upper_mark_eV": -5.2}, "H 1s": {"electrons_per_atom": 0.6, "centre_eV": -6.1, "lower_mark_eV": -9.8, "upper_mark_eV": -3.4}, "Mn 3d": {"electrons_per_atom": 5.2, "centre_eV": -1.74, "lower_mark_eV": -3.9, "upper_mark_eV": -0.1}, "C 2p": {"electrons_per_atom": 2.7, "centre_eV": -6.11, "lower_mark_eV": -9.3, "upper_mark_eV": -3.8}, "O 2p": {"electrons_per_atom": 4.6, "centre_eV": -5.1, "lower_mark_eV": -8.6, "upper_mark_eV": -2.3}, "Br 4p": {"electrons_per_atom": 5.7, "centre_eV": -1.89, "lower_mark_eV": -3.0, "upper_mark_eV": -1.1}}, "shares_within_0.3_eV_of_the_valence_band_top_percent": {"Mn 3d": 56, "Br 4p": 24, "O 2p": 14, "C 2p": 2, "H 1s": 1, "the rest": 3}, "shares_within_0.3_eV_of_the_conduction_band_bottom_percent": {"Mn 3d": 42, "C 2p": 30, "O 2p": 16, "H 1s": 4, "Br 4p": 1, "the rest": 7}, "shares_of_the_highest_filled_state_percent": {"Mn 3d": 51, "Br 4p": 35, "O 2p": 9, "C 2p": 2, "H 1s": 1, "the rest": 3}, "shares_of_the_lowest_empty_state_percent": {"Mn 3d": 47, "C 2p": 26, "O 2p": 14, "H 1s": 4, "Br 4p": 1, "the rest": 7}}, "structure": {"cell": {"a": 8.217, "b": 8.192, "c": 9.228, "beta": 91.36}, "sites": [["N", "2a", 0.1742, -0.002, 0.3339], ["H", "2a", 0.0914, 0.2395, 0.3644], ["H", "2a", 0.1068, 0.9845, 0.4265], ["H", "2a", 0.1084, 0.3482, 0.9182], ["H", "2a", 0.1151, 0.9313, 0.2536], ["H", "2a", 0.2079, 0.761, -0.0077], ["H", "2a", 0.2174, 0.3292, 0.6257], ["H", "2a", 0.2646, 0.4866, 0.7516], ["H", "2a", 0.343, 0.2836, 0.7804], ["H", "2a", 0.3472, 0.8383, 0.4313], ["H", "2a", 0.3559, 0.3526, 0.3774], ["H", "2a", 0.3802, 0.5187, 0.0206], ["H", "2a", 0.3902, 0.1113, 0.5365], ["H", "2a", 0.3957, 0.913, 0.2557], ["H", "2a", 0.4015, 0.5907, 0.2011], ["H", "2a", 0.4216, 0.2408, 0.2271], ["H", "2a", 0.4664, 0.7149, 0.0541], ["H", "2a", 0.4415, 0.593, 0.5786], ["Mn", "2a", 0.0025, 0.064, 0.8346], ["C", "2a", 0.1257, 0.2037, 0.1389], ["C", "2a", 0.1778, 0.1767, 0.2953], ["C", "2a", 0.2398, 0.356, 0.74], ["C", "2a", 0.347, 0.9448, 0.361], ["C", "2a", 0.3542, 0.2322, 0.3274], ["C", "2a", 0.3753, 0.6271, 0.0894], ["C", "2a", 0.4259, 0.0972, 0.4237], ["O", "2a", 0.0893, 0.0836, 0.0615], ["O", "2a", 0.0954, 0.3144, 0.8152], ["O", "2a", 0.1271, 0.3513, 0.096], ["O", "2a", 0.2171, 0.7004, 0.0841], ["Br", "2a", 0.1065, 0.5917, 0.4294], ["Br", "2a", 0.2586, 0.8904, 0.7779]], "relaxed_in": "r²SCAN+rVV10", "starting_structure": "a measured one from the Crystallography Open Database"}, "ground_state": {"method": "r²SCAN+rVV10", "program": "our DFT code", "energy_above_hull_meV_per_atom": 119, "magnetic_order": "antiferromagnetic"}, "notes_on_the_results": {"notes": ["What a shell has below the lowest energy that is counted, as in the 2s bands of N, O and F, is left out, so its count can be short. That limit may run through a band here, so the marks and centres of N 2p may depend on it."]}, "run_times": {"this_property": ["Our DFT code, r²SCAN+rVV10 single point with density of states (64 atoms, 3×3×3 k-mesh, 294-point k-mesh for the density of states, spin-polarised): 18 min on 16 vCPUs (AMD EPYC)."]}}